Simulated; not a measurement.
{"formula": "SrRhCd2", "space_group": "Cmcm", "property": "optical response and colour of a metal", "method": {"name": "r²SCAN", "program": "dft", "known_error": "In our tests on 21 metals, its reflectance near 633 nm missed the measured one by 4 percentage points in the median, but by 19 to 28 in copper, TiN and AuAl₂, and in an earlier test by 38 in VN."}, "notes": ["The spectrum is that of independent particles, without local fields or spin–orbit coupling. The free electrons' damping isn't calculated, but taken as 0.1 eV. The transitions between bands are smeared by 0.1 eV, and their lifetimes, which would smooth peaks and dips, are left out.", "A reflectance is a flat surface's at normal incidence, and the colour is that of its mirror reflection in daylight. They and ε are means over polarisations. The film is free-standing and has that mean ε, and the sunlight is AM1.5G. The sphere is far smaller than the wavelength, and a value for a range is a mean over photon energy.", "The lowest plasmon is taken as the first energy at which ε₁ rises through zero with an ε₂ under 2, or under 5 if that zero is sharp. The strongest peak of energy loss can lie far higher."], "caution": "The crystal's structure or ground state is in some doubt; see the notes after the results.", "structure": {"cell": {"a": 4.426, "b": 10.741, "c": 7.961}, "sites": [["Sr", "4c", 0, 0.0595, 0.25], ["Rh", "4c", 0, 0.7769, 0.25], ["Cd", "8f", 0, 0.3447, 0.0578]], "relaxed_in": "r²SCAN", "starting_structure": "a calculated one, made by putting other elements into a structure from the Materials Project or the Crystallography Open Database and relaxing it with the learned potential PET-OMat"}, "values": {"unscreened_plasma_energy_of_free_electrons_eV": 3.97, "least_unscreened_plasma_energy_over_polarisations_eV": 2.87, "polarisation_of_plasmon_and_onset": "along c", "lowest_plasmon_eV": 7.97, "interband_onset_eV": null, "reflectance_percent": {"450 nm": 59, "550 nm": 60, "633 nm": 63, "650 nm": 64}, "permittivity_at_633_nm": {"ε1": -8.4, "ε2": 14}, "interband_ε2": {"0.5 eV": 61, "0.75 eV": 46, "1 eV": 27, "1.25 eV": 26, "1.5 eV": 23, "2 eV": 14, "3 eV": 8.2, "5 eV": 3.4}, "plasmonic_quality_−ε1/ε2_at_633_nm": 0.58, "colour_CIELAB": {"L*": 82, "a*": 2, "b*": 1, "C*": 2}, "sunlight_absorbed_by_an_opaque_piece_percent": 37, "daylight_through_a_10_nm_film_percent": 33, "width_of_hyperbolic_range_eV": 0.0, "absorption_of_a_small_sphere_in_water_um2_per_um3": {"400 to 700 nm": 22, "700 to 1350 nm": 5.5}, "mean_interband_ε2_from_800_to_2500_nm": 35}, "ground_state": {"method": "r²SCAN", "program": "dft", "energy_above_hull_meV_per_atom": 23, "magnetic_order": "none"}, "notes_on_the_results": {"notes": ["The free electrons' plasma energy is 3.97 eV (3.8 along a, 2.9 along b and 4.9 along c). The plasmon is given for light polarised along c, where the crystal conducts best. That polarisation's ε₁ first rises through zero at 5.20 eV, but with an ε₂ of 3.0 that is too damped to count as a plasmon. With such a loss a zero counts only if its width is under a fifth of its energy, and this one's width is more than that energy. The lowest zero that is sharp, or has little loss, is the plasmon at 7.97 eV. By axis, the lowest plasmons are: 5.76 eV (a zero at 1.14 eV is too damped) along a, none under 8 eV (a zero at 1.19 eV is too damped) along b and 7.97 eV (a zero at 5.20 eV is too damped) along c.", "For light polarised along c, the ε₂ of the transitions between bands is already over 1 at 0.3 eV, the lowest energy that is looked at, so no onset is given. A clear window, in which it stays under 1 just above the plasmon, is looked for only where the plasmon lies under 5 eV.", "At 633 nm, by axis, ε is −15 + 18i along a, 2.3 + 15i along b and −12 + 11i along c. Depending on the polarisation, it reflects 72% along a, 46% along b and 71% along c, a contrast of 25 points by the unrounded values.", "The absorption of a small sphere of it in water has no strong, clear peak between 0.5 and 5 eV, but rises to 86 μm² per μm³ by 5 eV. The sphere's plasmon needs ε₁ near −3.5 and a small ε₂.", "From 1.15 eV to 2.48 eV, ε₁ is negative for one polarisation and positive for another, and that is the widest of several such stretches. But to count as hyperbolic it has to be larger in size than ε₂ in both, and no such range is 0.05 eV wide. Within that stretch it comes nearest at 1.60 eV, where ε is −14 + 32i along a, 4.7 + 15i along b and −17 + 22i along c.", "The remaining notes are on the crystal's structure and ground state.", "The crystal lies 23 meV per atom above another structure of this formula, one built by analogy with a form of CaPdCd₂, in space group Pnma."]}, "run_times": {"this_property": ["r²SCAN single point with independent-particle optics (8 atoms, 320 k-points, 80-point k-mesh for the optics, 143 bands, k·p interpolation between the k-points): 2.7 min on 4 vCPUs (Intel Xeon)."]}}